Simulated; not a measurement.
{"formula": "Pu2RuAg", "space_group": "P4/mmm", "property": "orbital make-up of the electronic states", "method": {"name": "r²SCAN, with Löwdin's projections of the states", "program": "our DFT code", "known_error": "In our tests on 61 crystals, our DFT code and VASP agreed within 0.05 eV on a centre and 1 point on a share nine times in ten, but another choice of orbitals often changes a share by 10 to 60% of itself, and typically moves a centre by 0.1 eV, or by 0.3 for an early metal's d and 0.7 for a metal's p."}, "notes": ["Our DFT code projects the states on free atoms' orbitals, made orthogonal by Löwdin's method, and our own script averages over energy, so counts and shares are approximate.", "A shell's centre is the mean energy of the middle 80% of its filled states, over all its element's atoms, and its marks are the means around their 10% and 90% points. Its count includes its share of the bonds, so a formally empty shell has one too.", "Energies are from the Fermi level, and states are counted down to −12 eV, or −17 for Pu 6d. A shell may have gaps between its marks, so its centre is a mean and needn't be a level. Weight in a distant band can pull a mark far out, and the centre too.", "In reality the 5f states of Pu are much changed by spin–orbit coupling and by correlation, which are left out, so their figures are only a rough guide.", "Densities of states are of both spins, and are converged to about 5%, except beside narrow peaks and in dips. Those at the Fermi level are averaged over about 0.1 eV, so beside a steep edge they take in its tail.", "The rest of the states lies in shells that aren't named, such as most elements' outer s, or in no orbital, as between the atoms. Most metals' empty p shells aren't projected on, so their neighbours' counts and shares take in part of that weight.", "The d shell of Pu is wide enough to take in part of the neighbours' states, so its weight in the filled states and at the Fermi level can be too high.", "The remaining notes are on the crystal's structure and ground state.", "A partly filled 5f shell has several states in r²SCAN, and a calculation can end in one that is up to 0.1 eV per atom above the lowest, with another gap and another ranking of the magnetic orders. In our tests, r²SCAN's volumes for metals with moments on plutonium ran from 6% too small to 10% too large.", "The ground state's moments on plutonium are the spins alone, without the orbital moments that spin–orbit coupling brings. The real moments on plutonium, and their order, may be quite different, and in many such metals they vanish.", "DFT can miss strong correlation in the 5f bands of plutonium, so the real states at the Fermi level may be quite different.", "r²SCAN can give a metal moments that are too large, or that the real one lacks, and can choose the wrong order."], "caution": "The crystal's structure or ground state is in some doubt; see the notes after the results.", "values": {"filled_shells": {"Pu 6d": {"electrons_per_atom": 2.3, "centre_eV": -2.27, "lower_mark_eV": -4.5, "upper_mark_eV": -0.6}, "Pu 5f": {"electrons_per_atom": 5.4, "centre_eV": -1.03, "lower_mark_eV": -2.1, "upper_mark_eV": -0.2}, "Ru 4d": {"electrons_per_atom": 7.2, "centre_eV": -2.3, "lower_mark_eV": -3.4, "upper_mark_eV": -1.1}, "Ag 4d": {"electrons_per_atom": 9.7, "centre_eV": -5.03, "lower_mark_eV": -5.4, "upper_mark_eV": -4.3}}, "states_at_the_fermi_level_per_eV_per_atom": 1.06, "mean_states_per_eV_per_atom_in_ranges_from_the_fermi_level": {"−1.5 to 0 eV": 1.93, "−0.3 to 0 eV": 1.75, "0 to 0.3 eV": 0.88, "0 to 1.5 eV": 1.19}, "shares_at_the_fermi_level_percent": {"Pu 5f": 69, "Ru 4d": 13, "Pu 6d": 13, "Ag 4d": 1, "the rest": 5}, "states_at_the_fermi_level_per_eV_per_atom_of_its_element": {"Pu 6d": 0.27, "Pu 5f": 1.46, "Ru 4d": 0.55, "Ag 4d": 0.023}}, "structure": {"cell": {"a": 3.343, "c": 7.967}, "sites": [["Pu", "2g", 0, 0, 0.2193], ["Ru", "1c", 0.5, 0.5, 0], ["Ag", "1d", 0.5, 0.5, 0.5]], "relaxed_in": "r²SCAN", "starting_structure": "a calculated one from the Alexandria database"}, "ground_state": {"method": "r²SCAN", "program": "our DFT code", "energy_above_hull_meV_per_atom": 12, "magnetic_order": "ferrimagnetic", "kind_of_order_is_decided_in_this_method": false}, "notes_on_the_results": {"notes": ["Within 1.5 eV of the Fermi level the density of states, per eV and atom and averaged over about 0.1 eV, is highest (3.01) at −1.05 eV. It stays above half of that from −1.58 to −0.48 eV, which reaches beyond those 1.5 eV. Within 1.5 eV of the Fermi level it is lowest (0.82) at +1.35 eV.", "The remaining notes are on the crystal's structure and ground state.", "The magnetic order is undecided, since the lowest states are too close to rank with confidence."]}, "run_times": {"this_property": ["Our DFT code, r²SCAN single point with density of states (4 atoms, 605 k-points, 3,600-point k-mesh for the density of states, spin-polarised): 11 s on 16 vCPUs (AMD EPYC)."]}}